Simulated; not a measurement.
{"formula": "La2AgAuGe2", "space_group": "P3m1", "property": "plasma frequency and Fermi velocity", "method": {"name": "r²SCAN", "program": "The DFT code and BoltzTraP2 26.3.1", "known_error": "In our tests on 28 metals, its plasma frequencies missed the measured ones by 13% in the median and were mostly too high, most of all in the magnets Fe and FeSn, at 1.7 and 2.6 times the measured."}, "notes": ["BoltzTraP2 interpolated the bands from 415 irreducible k-points. The sums over the Fermi surface are at 300 K, without spin–orbit coupling. The plasma frequency is Drude's, unscreened. All electrons are taken to have one mean free path λ, which isn't calculated. Correlations that make electrons heavier are left out."], "caution": "Some of these results are doubtful; see the notes after them.", "structure": {"cell": {"a": 4.524, "c": 8.123}, "sites": [["La", "1a", 0, 0, 0], ["La", "1a", 0, 0, 0.4976], ["Ag", "1b", "1/3", "2/3", 0.7378], ["Au", "1c", "2/3", "1/3", 0.238], ["Ge", "1b", "1/3", "2/3", 0.2759], ["Ge", "1c", "2/3", "1/3", 0.7729]], "relaxed_in": "r²SCAN", "starting_structure": "a calculated one from the Open Quantum Materials Database"}, "values": {"plasma_frequency_eV": 0.97, "rms_fermi_velocity_1e5_m_per_s": 2.7, "resistivity_times_mean_free_path_1e-16_ohm_m2": 188, "lowest_plasma_frequency_eV": 0.56, "highest_plasma_frequency_eV": 1.12, "resistivity_times_mean_free_path_along_best_axis_1e-16_ohm_m2": 144, "resistivity_times_mean_free_path_along_worst_axis_1e-16_ohm_m2": 481}, "ground_state": {"method": "r²SCAN", "program": "dft", "energy_above_hull_meV_per_atom": 2, "magnetic_order": "none"}, "notes_on_the_results": {"notes": ["The plasma frequency is 1.12 eV in the ab plane and 0.56 along c, with a root mean square of 0.97. On their own k-mesh, these sums have 0.12 states per eV and atom at the Fermi level.", "The resistivity times λ is 144 × 10⁻¹⁶ Ω m² in the ab plane and 481 along c, with a harmonic mean of 188.", "In this method it has few carriers, whose number rests on a slight overlap of the bands, so these figures are only rough."]}, "run_times": {"this_property": ["r²SCAN single point with band energies, 2 runs (6 atoms, 375 k-points): 20 s (bands at 69 k-points) and 34 s (bands at 192 k-points) on 4 vCPUs (AMD EPYC).", "r²SCAN single point with band energies, 3 runs (6 atoms, 375 k-points): from 12 s to 26 s (both of those: bands at 320 k-points) on 16 vCPUs (AMD EPYC), summing to 52 s.", "BoltzTraP2, band interpolation and Boltzmann transport, 3 runs (6 atoms, 6 bands): from 3 s (69 irreducible k-points) to 4 s (415 irreducible k-points) on 4 vCPUs (Intel Xeon), summing to 10 s.", "Together these used 18 vCPU-minutes."]}}